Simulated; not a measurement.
{"formula": "Cu7S4", "space_group": "Pnma", "property": "Bader charges", "method": {"name": "r²SCAN, with Bader's analysis of the density", "program": "our DFT code", "known_error": "In our tests on over 100 crystals, our DFT code's and VASP's mean charges of an element differed by 0.01 e in the median, and by about 0.3 e at most, in perchlorates, where our DFT code's match a calculation with all the electrons."}, "notes": ["Sites are numbered by element in the order of the structure's list, and are given only where an element's atoms differ by 0.05 e or more.", "A Bader charge is not an oxidation state: in a salt it's usually smaller, and in an alloy it also counts how the atoms share the space.", "Our own script averages the atoms' charges, and gives any maximum of the density on a bond between two like atoms of a non-metal or metalloid to those atoms.", "Electrons between the atoms, as in an electride, count as an atom's unless the density has a maximum there."], "structure": {"cell": {"a": 7.829, "b": 7.911, "c": 10.788}, "sites": [["Cu", "4c", 0.0145, 0.25, 0.0904], ["Cu", "4c", 0.0134, 0.25, 0.3434], ["Cu", "4c", 0.4211, 0.25, 0.8267], ["Cu", "8d", 0.1598, 0.0199, 0.9393], ["Cu", "8d", 0.2245, 0.089, 0.662], ["S", "4c", 0.2368, 0.25, 0.4845], ["S", "4c", 0.2886, 0.25, 0.0134], ["S", "8d", 0.0077, 0.0019, 0.2321]], "relaxed_in": "r²SCAN", "starting_structure": "a measured one from the Crystallography Open Database"}, "values": {"mean_charges_e": {"Cu": 0.48, "S": -0.85}, "charges_of_unlike_sites_e": {"Cu1": 0.48, "Cu2": 0.57, "Cu3": 0.46, "Cu4": 0.47, "Cu5": 0.47}, "mean_basin_volumes_Å3": {"Cu": 12.5, "S": 19.8}}, "ground_state": {"method": "r²SCAN", "program": "our DFT code", "energy_above_hull_meV_per_atom": 6, "magnetic_order": "none"}, "notes_on_the_results": {"notes": ["The remaining notes are on the crystal's structure and ground state.", "The ground state's Fermi level lies about 0.4 eV below a gap of about 0.8 eV, with 4 holes between them for every 44 atoms."]}, "run_times": {"this_property": ["Our DFT code, r²SCAN single point with Bader charges (44 atoms, 150 k-points): 99 s on 16 vCPUs (AMD EPYC)."]}}